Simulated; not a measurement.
{"formula": "Y6PtZn5", "space_group": "Cmmm", "property": "electric field gradients and quadrupole couplings", "method": {"name": "r²SCAN", "program": "dft", "known_error": "These runs use's own PAW data, which differ from the ground state's."}, "notes": ["The gradients are for atoms at rest. Vzz is the tensor's principal value of largest size. A coupling is the size of eQVzz/h, for the isotope's tabulated quadrupole moment Q (Stone, IAEA, INDC(NDS)-0833, 2021). A site's number counts its element's sites in the structure's order.", "Spin–orbit coupling is left out, which can move the gradients at and beside Pt. In our tests it moved some heavy elements' by next to nothing, and Bi's in Bi₂Se₃ by over half.", "We haven't compared a gradient at Pt with measurement, so the known error doesn't cover it."], "caution": "Some of these results are doubtful; see the notes after them.", "structure": {"cell": {"a": 5.015, "b": 15.05, "c": 7.083}, "sites": [["Y", "4k", 0, 0, 0.2435], ["Y", "8n", 0, 0.3367, 0.2476], ["Pt", "2b", 0.5, 0, 0], ["Zn", "2c", 0.5, 0, 0.5], ["Zn", "4i", 0, 0.1744, 0], ["Zn", "4j", 0, 0.1687, 0.5]], "relaxed_in": "r²SCAN", "starting_structure": "a calculated one from the Alexandria database"}, "values": {"sites": {"Y1": {"Vzz_1e21_V_per_m2": -1.98, "asymmetry": 0.86}, "Y2": {"Vzz_1e21_V_per_m2": -1.37, "asymmetry": 0.4}, "Pt": {"Vzz_1e21_V_per_m2": 3.81, "asymmetry": 0.09, "Vzz_axis": "along b"}, "Zn1": {"Vzz_1e21_V_per_m2": 2.54, "asymmetry": 0.25, "isotope": "67Zn", "quadrupole_coupling_size_MHz": 7.49, "highest_NQR_line_MHz": 2.22}, "Zn2": {"Vzz_1e21_V_per_m2": -0.99, "asymmetry": 0.18, "isotope": "67Zn", "quadrupole_coupling_size_MHz": 2.93, "highest_NQR_line_MHz": 0.875}, "Zn3": {"Vzz_1e21_V_per_m2": 0.13, "asymmetry": 0.09, "isotope": "67Zn", "quadrupole_coupling_size_MHz": 0.393, "highest_NQR_line_MHz": 0.118}}}, "ground_state": {"method": "r²SCAN", "program": "dft", "energy_above_hull_meV_per_atom": 4, "magnetic_order": "none"}, "notes_on_the_results": {"notes": ["At Pt, a coarser mesh of k-points changes the gradient by 13%.", "By Löwdin's projections in the DFT code, Pt's d orbitals hold 9.01 electrons, and dxy + dx²−y² − (dxz + dyz)/2 − dz² is −0.01, with z along the axis of Vzz. These counts move charge from anions to cations, so they compare only between sites with like neighbours, and to about 0.03 electron. A positive imbalance makes Vzz more positive, but uneven p orbitals, which aren't counted, often outweigh it.", "The gradient at Pt is what is left of large parts that cancel.", "At Y1, Y2, Zn1, Zn2 and Zn3, a coarser mesh of k-points may change the gradient by up to a quarter, or by 0.04 × 10²¹ V/m² where it is small.", "Where the asymmetry is near 1, Vzz's sign and axis say little."]}, "run_times": {"this_property": ["r²SCAN single point with electric field gradients (12 atoms, 756 k-points): 62 s on 4 vCPUs (Intel Xeon).", "r²SCAN single point with electric field gradients on a coarser k-mesh as a check (12 atoms, 320 k-points): 59 s on 4 vCPUs (Intel Xeon).", "r²SCAN single point (12 atoms, 320 k-points): 46 s on 4 vCPUs (AMD EPYC).", "Together these used 11 vCPU-minutes."]}}